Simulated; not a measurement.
{"material": "amorphous Sc₀.₇B₀.₃O₁.₅ on 4H-SiC", "family": "amorphous insulators on GaN and silicon carbide", "design": {"channel": "4H-SiC", "host": "Sc", "guest": "B", "share": 0.3, "nitrogen": 0}, "what": "one periodic stack of amorphous Sc₀.₇B₀.₃O₁.₅ and 4H-SiC(0001), with two interfaces", "formula": "Sc28B12C120H24O72Si120", "method": "Quenched from the melt with the learned potential PET-MAD, and partly relaxed in r²SCAN with the channel's inner planes held. The barriers use this stack's line-up, HSE06 edges for the channel, and dielectric-dependent PBE0 edges for the vibrating glass. The channel is two mirrored halves, whose backs are capped with hydrogen and face each other across a gap.", "check_against_measurements": {"summary": "Barriers for holes were compared with 18 photoemission values from three groups, mostly of simple oxides on GaN. A change of insulator within one group's values was 0.63 eV off, against 1.03 eV for predicting no change, but among the metal oxides alone it was hardly better than predicting no change. Barriers for electrons failed the same check (1.6 eV off, no better than no change), and oxynitrides, the interface's own dipole and the other properties are unchecked.", "properties": {"barrier for holes": {"bar": "missed, with an error in a change of 0.63 eV, where 0.5 was allowed and predicting no change gives 1.03", "least_change_taken_as_resolved": "0.65 eV"}}, "failed": {"barrier for electrons": "an error in a change of 1.63 eV, against a bar of 0.50 and 1.60 for predicting no change"}}, "known_limit": "Against 12 measured cases on GaN and SiC, ten of this method's conduction edges were within about 0.8 eV, as often high as low. MgO's was about 3 eV too low, and that of an oxide of Al and Ti 1.5 eV too high. So a change in the barrier for electrons between insulators was no better than predicting none.", "caveats": ["By our own rule, a cell is partly crystallised if its cations' strongest Bragg peak is over half a perfect crystal's. Glassy ones have 0.15 to 0.4 of it, and some lie between.", "The hybrid's gaps of these glasses can miss those of real films by about 2 eV either way. Silica's is 9.9 eV against a measured 8.9 (Afanas'ev and Stesmans, 2000), and MgO's barriers on GaN are 2.3 eV for holes and 0.1 for electrons, against a measured 1.2 and 2.8 (Supardan and colleagues, 2019)."], "quench_ps": 13.8, "partly_crystallised": false, "strongest_bragg_peak_of_the_cations": 0.212, "barriers_ev": {"electrons": 0.829, "holes": 2.74}, "r2scan_gap_at_one_k_point_ev": 2.305, "largest_force_left_ev_angstrom": 0.069, "structure_from_learned_potential": {"lattice_angstrom": [[9.228, 5.328, 0.0], [-9.228, 5.328, 0.0], [0.0, 0.0, 45.16]], "sites_fractional": [["Si", 0.0007, 0.5023, 0.606], ["Si", 0.1637, 0.8336, 0.606], ["Si", 0.997, 0.9984, 0.6069], ["Si", 0.168, 0.3367, 0.6072], ["Si", 0.3312, 0.6669, 0.607], ["Si", 0.3331, 0.1691, 0.6074], ["Si", 0.4974, 0.4998, 0.6076], ["Si", 0.6667, 0.8365, 0.6073], ["Si", 0.4986, 0.0034, 0.6067], ["Si", 0.6638, 0.3337, 0.6083], ["Si", 0.8324, 0.667, 0.606], ["Si", 0.8352, 0.1703, 0.6069], ["C", 0.1672, 0.6686, 0.5924], ["C", 0.3319, 0.002, 0.5931], ["C", 0.1653, 0.1674, 0.5937], ["C", 0.3336, 0.5023, 0.5929], ["C", 0.499, 0.8349, 0.5937], ["C", 0.4989, 0.3343, 0.5931], ["C", 0.6648, 0.6682, 0.5937], ["C", 0.8323, 0.0018, 0.5932], ["C", 0.6668, 0.1689, 0.5936], ["C", 0.8314, 0.4991, 0.5931], ["C", 0.9978, 0.8335, 0.592], ["C", 0.0013, 0.3355, 0.5928], ["Si", 0.1669, 0.6669, 0.5509], ["Si", 0.3331, 0.0006, 0.5512], ["Si", 0.1665, 0.1668, 0.5515], ["Si", 0.3334, 0.5004, 0.5512], ["Si", 0.4998, 0.8334, 0.5514], ["Si", 0.4998, 0.3334, 0.5514], ["Si", 0.6661, 0.6669, 0.5514], ["Si", 0.8331, 0.0002, 0.5512], ["Si", 0.6668, 0.1673, 0.5514], ["Si", 0.8326, 0.4994, 0.5512], ["Si", 0.9995, 0.8333, 0.5507], ["Si", 0.0003, 0.3336, 0.5511], ["C", 0.1667, 0.5, 0.5373], ["C", 0.3333, 0.8333, 0.5373], ["C", 0.1667, 1.0, 0.5373], ["C", 0.3333, 0.3333, 0.5373], ["C", 0.5, 0.6667, 0.5373], ["C", 0.5, 0.1667, 0.5373], ["C", 0.6667, 0.5, 0.5373], ["C", 0.8333, 0.8333, 0.5373], ["C", 0.6667, 1.0, 0.5373], ["C", 0.8333, 0.3333, 0.5373], ["C", 0.0, 0.6667, 0.5373], ["C", 0.0, 0.1667, 0.5373], ["Si", 0.1667, 0.5, 0.4953], ["Si", 0.3333, 0.8333, 0.4953], ["Si", 0.1667, 1.0, 0.4953], ["Si", 0.3333, 0.3333, 0.4953], ["Si", 0.5, 0.6667, 0.4953], ["Si", 0.5, 0.1667, 0.4953], ["Si", 0.6667, 0.5, 0.4953], ["Si", 0.8333, 0.8333, 0.4953], ["Si", 0.6667, 1.0, 0.4953], ["Si", 0.8333, 0.3333, 0.4953], ["Si", 0.0, 0.6667, 0.4953], ["Si", 0.0, 0.1667, 0.4953], ["C", 0.1667, 0.6667, 0.4814], ["C", 0.3333, 0.0, 0.4814], ["C", 0.1667, 0.1667, 0.4814], ["C", 0.3333, 0.5, 0.4814], ["C", 0.5, 0.8333, 0.4814], ["C", 0.5, 0.3333, 0.4814], ["C", 0.6667, 0.6667, 0.4814], ["C", 0.8333, 0.0, 0.4814], ["C", 0.6667, 0.1667, 0.4814], ["C", 0.8333, 0.5, 0.4814], ["C", 0.0, 0.8333, 0.4814], ["C", 0.0, 0.3333, 0.4814], ["Si", 0.1667, 0.6667, 0.4396], ["Si", 0.3333, 0.0, 0.4396], ["Si", 0.1667, 0.1667, 0.4396], ["Si", 0.3333, 0.5, 0.4396], ["Si", 0.5, 0.8333, 0.4396], ["Si", 0.5, 0.3333, 0.4396], ["Si", 0.6667, 0.6667, 0.4396], ["Si", 0.8333, 0.0, 0.4396], ["Si", 0.6667, 0.1667, 0.4396], ["Si", 0.8333, 0.5, 0.4396], ["Si", 0.0, 0.8333, 0.4396], ["Si", 0.0, 0.3333, 0.4396], ["C", 1.0, 0.5, 0.4257], ["C", 0.1667, 0.8333, 0.4257], ["C", 0.0, 0.0, 0.4257], ["C", 0.1667, 0.3333, 0.4257], ["C", 0.3333, 0.6667, 0.4257], ["C", 0.3333, 0.1667, 0.4257], ["C", 0.5, 0.5, 0.4257], ["C", 0.6667, 0.8333, 0.4257], ["C", 0.5, 1.0, 0.4257], ["C", 0.6667, 0.3333, 0.4257], ["C", 0.8333, 0.6667, 0.4257], ["C", 0.8333, 0.1667, 0.4257], ["Si", 1.0, 0.5, 0.3838], ["Si", 0.1667, 0.8333, 0.3838], ["Si", 0.0, 0.0, 0.3838], ["Si", 0.1667, 0.3333, 0.3838], ["Si", 0.3333, 0.6667, 0.3838], ["Si", 0.3333, 0.1667, 0.3838], ["Si", 0.5, 0.5, 0.3838], ["Si", 0.6667, 0.8333, 0.3838], ["Si", 0.5, 1.0, 0.3838], ["Si", 0.6667, 0.3333, 0.3838], ["Si", 0.8333, 0.6667, 0.3838], ["Si", 0.8333, 0.1667, 0.3838], ["C", 0.1667, 0.6667, 0.3698], ["C", 0.3333, 0.0, 0.3698], ["C", 0.1667, 0.1667, 0.3698], ["C", 0.3333, 0.5, 0.3698], ["C", 0.5, 0.8333, 0.3698], ["C", 0.5, 0.3333, 0.3698], ["C", 0.6667, 0.6667, 0.3698], ["C", 0.8333, 0.0, 0.3698], ["C", 0.6667, 0.1667, 0.3698], ["C", 0.8333, 0.5, 0.3698], ["C", 0.0, 0.8333, 0.3698], ["C", 0.0, 0.3333, 0.3698], ["H", 0.1667, 0.6667, 0.3461], ["H", 0.3333, 0.0, 0.3461], ["H", 0.1667, 0.1667, 0.3461], ["H", 0.3333, 0.5, 0.3461], ["H", 0.5, 0.8333, 0.3461], ["H", 0.5, 0.3333, 0.3461], ["H", 0.6667, 0.6667, 0.3461], ["H", 0.8333, 0.0, 0.3461], ["H", 0.6667, 0.1667, 0.3461], ["H", 0.8333, 0.5, 0.3461], ["H", 0.0, 0.8333, 0.3461], ["H", 0.0, 0.3333, 0.3461], ["Si", 0.9984, 0.4979, 0.9999], ["Si", 0.1748, 0.8358, 0.9997], ["Si", 0.0021, 0.0037, 0.9993], ["Si", 0.1698, 0.334, 0.9992], ["Si", 0.3298, 0.6617, 0.0001], ["Si", 0.3419, 0.1748, 0.999], ["Si", 0.5036, 0.5067, 0.0021], ["Si", 0.6691, 0.8335, 0.999], ["Si", 0.4988, 0.9971, 0.9987], ["Si", 0.6642, 0.335, 0.999], ["Si", 0.8327, 0.6651, 0.9988], ["Si", 0.8405, 0.1644, 0.9986], ["C", 0.1664, 0.667, 0.0141], ["C", 0.3371, 0.0042, 0.0132], ["C", 0.1709, 0.1673, 0.013], ["C", 0.3334, 0.4998, 0.0149], ["C", 0.4995, 0.8318, 0.0128], ["C", 0.5025, 0.3373, 0.0148], ["C", 0.6711, 0.6708, 0.0147], ["C", 0.8349, 0.9991, 0.0142], ["C", 0.6691, 0.1659, 0.0108], ["C", 0.8318, 0.4983, 0.0135], ["C", 0.0044, 0.8348, 0.0114], ["C", 0.0017, 0.3323, 0.0135], ["Si", 0.1666, 0.6667, 0.0557], ["Si", 0.3339, 0.0008, 0.0554], ["Si", 0.1676, 0.1669, 0.0552], ["Si", 0.3329, 0.4999, 0.056], ["Si", 0.4999, 0.833, 0.0552], ["Si", 0.5004, 0.334, 0.056], ["Si", 0.6677, 0.6677, 0.0559], ["Si", 0.8336, 0.9998, 0.0556], ["Si", 0.6673, 0.1665, 0.0546], ["Si", 0.8325, 0.4995, 0.0553], ["Si", 0.0008, 0.8336, 0.0548], ["Si", 0.0002, 0.3329, 0.0553], ["C", 0.1667, 0.5, 0.0696], ["C", 0.3333, 0.8333, 0.0696], ["C", 0.1667, 1.0, 0.0696], ["C", 0.3333, 0.3333, 0.0696], ["C", 0.5, 0.6667, 0.0696], ["C", 0.5, 0.1667, 0.0696], ["C", 0.6667, 0.5, 0.0696], ["C", 0.8333, 0.8333, 0.0696], ["C", 0.6667, 1.0, 0.0696], ["C", 0.8333, 0.3333, 0.0696], ["C", 0.0, 0.6667, 0.0696], ["C", 0.0, 0.1667, 0.0696], ["Si", 0.1667, 0.5, 0.1115], ["Si", 0.3333, 0.8333, 0.1115], ["Si", 0.1667, 1.0, 0.1115], ["Si", 0.3333, 0.3333, 0.1115], ["Si", 0.5, 0.6667, 0.1115], ["Si", 0.5, 0.1667, 0.1115], ["Si", 0.6667, 0.5, 0.1115], ["Si", 0.8333, 0.8333, 0.1115], ["Si", 0.6667, 1.0, 0.1115], ["Si", 0.8333, 0.3333, 0.1115], ["Si", 0.0, 0.6667, 0.1115], ["Si", 0.0, 0.1667, 0.1115], ["C", 0.1667, 0.6667, 0.1255], ["C", 0.3333, 0.0, 0.1255], ["C", 0.1667, 0.1667, 0.1255], ["C", 0.3333, 0.5, 0.1255], ["C", 0.5, 0.8333, 0.1255], ["C", 0.5, 0.3333, 0.1255], ["C", 0.6667, 0.6667, 0.1255], ["C", 0.8333, 0.0, 0.1255], ["C", 0.6667, 0.1667, 0.1255], ["C", 0.8333, 0.5, 0.1255], ["C", 0.0, 0.8333, 0.1255], ["C", 0.0, 0.3333, 0.1255], ["Si", 0.1667, 0.6667, 0.1673], ["Si", 0.3333, 0.0, 0.1673], ["Si", 0.1667, 0.1667, 0.1673], ["Si", 0.3333, 0.5, 0.1673], ["Si", 0.5, 0.8333, 0.1673], ["Si", 0.5, 0.3333, 0.1673], ["Si", 0.6667, 0.6667, 0.1673], ["Si", 0.8333, 0.0, 0.1673], ["Si", 0.6667, 0.1667, 0.1673], ["Si", 0.8333, 0.5, 0.1673], ["Si", 0.0, 0.8333, 0.1673], ["Si", 0.0, 0.3333, 0.1673], ["C", 1.0, 0.5, 0.1811], ["C", 0.1667, 0.8333, 0.1811], ["C", 0.0, 0.0, 0.1811], ["C", 0.1667, 0.3333, 0.1811], ["C", 0.3333, 0.6667, 0.1811], ["C", 0.3333, 0.1667, 0.1811], ["C", 0.5, 0.5, 0.1811], ["C", 0.6667, 0.8333, 0.1811], ["C", 0.5, 1.0, 0.1811], ["C", 0.6667, 0.3333, 0.1811], ["C", 0.8333, 0.6667, 0.1811], ["C", 0.8333, 0.1667, 0.1811], ["Si", 1.0, 0.5, 0.223], ["Si", 0.1667, 0.8333, 0.223], ["Si", 0.0, 0.0, 0.223], ["Si", 0.1667, 0.3333, 0.223], ["Si", 0.3333, 0.6667, 0.223], ["Si", 0.3333, 0.1667, 0.223], ["Si", 0.5, 0.5, 0.223], ["Si", 0.6667, 0.8333, 0.223], ["Si", 0.5, 1.0, 0.223], ["Si", 0.6667, 0.3333, 0.223], ["Si", 0.8333, 0.6667, 0.223], ["Si", 0.8333, 0.1667, 0.223], ["C", 0.1667, 0.6667, 0.237], ["C", 0.3333, 0.0, 0.237], ["C", 0.1667, 0.1667, 0.237], ["C", 0.3333, 0.5, 0.237], ["C", 0.5, 0.8333, 0.237], ["C", 0.5, 0.3333, 0.237], ["C", 0.6667, 0.6667, 0.237], ["C", 0.8333, 0.0, 0.237], ["C", 0.6667, 0.1667, 0.237], ["C", 0.8333, 0.5, 0.237], ["C", 0.0, 0.8333, 0.237], ["C", 0.0, 0.3333, 0.237], ["H", 0.1667, 0.6667, 0.2607], ["H", 0.3333, 0.0, 0.2607], ["H", 0.1667, 0.1667, 0.2607], ["H", 0.3333, 0.5, 0.2607], ["H", 0.5, 0.8333, 0.2607], ["H", 0.5, 0.3333, 0.2607], ["H", 0.6667, 0.6667, 0.2607], ["H", 0.8333, 0.0, 0.2607], ["H", 0.6667, 0.1667, 0.2607], ["H", 0.8333, 0.5, 0.2607], ["H", 0.0, 0.8333, 0.2607], ["H", 0.0, 0.3333, 0.2607], ["O", 0.8687, 0.2491, 0.7398], ["Sc", 0.334, 0.4938, 0.9407], ["O", 0.504, 0.6607, 0.9156], ["O", 0.4932, 0.4906, 0.6439], ["O", 0.4743, 0.9778, 0.9618], ["Sc", 0.8152, 0.6377, 0.7897], ["O", 0.3387, 0.7892, 0.7507], ["O", 0.997, 0.0223, 0.963], ["O", 0.3233, 0.9876, 0.691], ["Sc", 0.137, 0.4458, 0.8665], ["O", 0.4184, 0.3512, 0.763], ["O", 0.2564, 0.4372, 0.7029], ["Sc", 0.1641, 0.0002, 0.6695], ["O", 0.9621, 0.318, 0.6862], ["B", 0.0157, 0.559, 0.8322], ["O", 0.032, 0.74, 0.752], ["O", 0.4739, 0.6689, 0.7401], ["B", 0.3812, 0.9796, 0.809], ["B", 0.082, 0.8742, 0.7656], ["O", 0.705, 0.1487, 0.6844], ["O", 0.999, 0.8307, 0.6941], ["O", 0.8321, 0.5215, 0.6977], ["Sc", 0.9403, 0.4522, 0.7313], ["O", 0.1329, 0.6443, 0.6979], ["B", 0.4366, 0.7706, 0.7336], ["O", 0.9803, 0.6422, 0.9092], ["O", 0.504, 0.3439, 0.6954], ["Sc", 0.1239, 0.6353, 0.936], ["O", 0.3466, 0.5701, 0.8557], ["Sc", 0.8387, 0.686, 0.7246], ["O", 0.3346, 0.8334, 0.9199], ["O", 0.122, 0.0502, 0.8508], ["Sc", 0.1571, 0.4967, 0.672], ["O", 0.7823, 0.7712, 0.9059], ["Sc", 0.6628, 0.5086, 0.6698], ["O", 0.1383, 0.2405, 0.7552], ["O", 0.5273, 0.0394, 0.804], ["Sc", 0.5187, 0.1607, 0.6797], ["O", 0.5878, 0.8847, 0.8743], ["O", 0.6364, 0.9472, 0.7709], ["O", 0.3312, 0.6691, 0.6441], ["Sc", 0.6698, 0.5885, 0.9332], ["O", 0.6533, 0.332, 0.6445], ["B", 0.8379, 0.2183, 0.6711], ["O", 0.8143, 0.9398, 0.8531], ["Sc", 0.6841, 0.873, 0.9206], ["O", 0.4961, 0.8597, 0.709], ["Sc", 0.69, 0.0733, 0.7293], ["Sc", 0.2094, 0.6401, 0.7878], ["B", 0.3463, 0.8891, 0.9476], ["O", 0.6659, 0.8453, 0.6444], ["O", 0.5059, 0.5239, 0.9662], ["O", 0.6739, 0.8378, 0.9631], ["Sc", 0.9435, 0.9379, 0.8838], ["O", 0.9953, 0.4988, 0.9644], ["O", 0.2555, 0.2739, 0.8223], ["B", 0.9891, 0.6636, 0.8805], ["O", 0.8989, 0.0516, 0.9181], ["O", 0.0059, 0.7841, 0.8662], ["Sc", 0.124, 0.8851, 0.8283], ["O", 0.8296, 0.6609, 0.6423], ["O", 0.1804, 0.337, 0.9635], ["O", 0.0887, 0.4927, 0.8229], ["O", 0.496, 0.0042, 0.6431], ["O", 0.3103, 0.6439, 0.964], ["Sc", 0.397, 0.717, 0.8902], ["Sc", 0.3194, 0.3302, 0.6741], ["O", 0.02, 0.8853, 0.7913], ["Sc", 0.4142, 0.4916, 0.8235], ["O", 0.0134, 0.5147, 0.642], ["O", 0.618, 0.8817, 0.8204], ["O", 0.5117, 0.3725, 0.9237], ["O", 0.1972, 0.9887, 0.7523], ["O", 0.2863, 0.8327, 0.8144], ["B", 0.9244, 0.0803, 0.948], ["O", 0.9874, 0.641, 0.8134], ["B", 0.1654, 0.1934, 0.8462], ["O", 0.1139, 0.2553, 0.8652], ["B", 0.5978, 0.964, 0.7988], ["O", 0.7665, 0.7441, 0.7602], ["O", 0.3735, 0.198, 0.9626], ["Sc", 0.2237, 0.8433, 0.7225], ["O", 0.9934, 0.5522, 0.8627], ["Sc", 0.8311, 0.8782, 0.6761], ["O", 0.6356, 0.3339, 0.9629], ["O", 0.7015, 0.6847, 0.6943], ["B", 0.5037, 0.2993, 0.9488], ["Sc", 0.25, 0.1734, 0.7795], ["O", 0.3632, 0.5803, 0.791], ["O", 0.1493, 0.8299, 0.6419], ["Sc", 0.0221, 0.1959, 0.7177], ["Sc", 0.9966, 0.6627, 0.6688], ["O", 0.1841, 0.3553, 0.6432], ["O", 0.3314, 0.1699, 0.6441], ["O", 0.819, 0.656, 0.9634], ["O", 0.1233, 0.5065, 0.7543], ["Sc", 0.5955, 0.7331, 0.7787], ["O", 0.6251, 0.598, 0.8089], ["O", 0.1548, 0.1544, 0.6919], ["O", 0.8495, 0.1791, 0.6427], ["O", 0.8378, 0.0102, 0.7078], ["Sc", 0.4937, 0.8421, 0.6649], ["Sc", 0.5703, 0.3421, 0.7388], ["O", 0.7734, 0.4916, 0.7549], ["O", 0.2029, 0.5364, 0.9069], ["O", 0.8596, 0.1492, 0.9623], ["O", 0.9887, 0.9844, 0.6429], ["Sc", 0.2883, 0.4541, 0.7484], ["B", 0.6757, 0.905, 0.8506], ["O", 0.2092, 0.8381, 0.9624], ["O", 0.5592, 0.1632, 0.7279], ["O", 0.318, 0.0623, 0.8092]]}, "structure_after_r2scan": {"lattice_angstrom": [[9.228, 5.328, 0.0], [-9.228, 5.328, 0.0], [0.0, 0.0, 45.16]], "sites_fractional": [["Si", 0.0001, 0.5002, 0.606], ["Si", 0.1631, 0.8315, 0.6059], ["Si", 0.9969, 0.9969, 0.607], ["Si", 0.1675, 0.3348, 0.607], ["Si", 0.3306, 0.6648, 0.6068], ["Si", 0.3329, 0.1671, 0.6073], ["Si", 0.4973, 0.4981, 0.6077], ["Si", 0.6665, 0.8346, 0.6072], ["Si", 0.4985, 0.0019, 0.6064], ["Si", 0.6639, 0.3319, 0.6082], ["Si", 0.832, 0.6661, 0.6062], ["Si", 0.8351, 0.169, 0.6068], ["C", 0.1667, 0.6668, 0.5925], ["C", 0.3315, 0.0002, 0.5931], ["C", 0.165, 0.1659, 0.5939], ["C", 0.3335, 0.5006, 0.593], ["C", 0.4987, 0.8333, 0.5938], ["C", 0.4989, 0.3329, 0.5933], ["C", 0.6646, 0.6666, 0.5938], ["C", 0.8322, 0.0006, 0.5934], ["C", 0.6669, 0.1676, 0.5936], ["C", 0.8313, 0.4983, 0.5934], ["C", 0.9974, 0.8321, 0.5922], ["C", 0.0008, 0.3339, 0.5928], ["Si", 0.1668, 0.6666, 0.5509], ["Si", 0.3329, 0.0002, 0.5511], ["Si", 0.1664, 0.1665, 0.5515], ["Si", 0.3335, 0.5001, 0.5512], ["Si", 0.4997, 0.8331, 0.5513], ["Si", 0.4997, 0.3332, 0.5514], ["Si", 0.6661, 0.6665, 0.5514], ["Si", 0.8331, 1.0, 0.5513], ["Si", 0.6668, 0.1672, 0.5514], ["Si", 0.8326, 0.4993, 0.5513], ["Si", 0.9994, 0.833, 0.5508], ["Si", 0.0003, 0.3334, 0.5511], ["C", 0.1667, 0.5, 0.5373], ["C", 0.3333, 0.8333, 0.5373], ["C", 0.1667, 1.0, 0.5373], ["C", 0.3333, 0.3333, 0.5373], ["C", 0.5, 0.6667, 0.5373], ["C", 0.5, 0.1667, 0.5373], ["C", 0.6667, 0.5, 0.5373], ["C", 0.8333, 0.8333, 0.5373], ["C", 0.6667, 1.0, 0.5373], ["C", 0.8333, 0.3333, 0.5373], ["C", 0.0, 0.6667, 0.5373], ["C", 0.0, 0.1667, 0.5373], ["Si", 0.1667, 0.5, 0.4953], ["Si", 0.3333, 0.8333, 0.4953], ["Si", 0.1667, 1.0, 0.4953], ["Si", 0.3333, 0.3333, 0.4953], ["Si", 0.5, 0.6667, 0.4953], ["Si", 0.5, 0.1667, 0.4953], ["Si", 0.6667, 0.5, 0.4953], ["Si", 0.8333, 0.8333, 0.4953], ["Si", 0.6667, 1.0, 0.4953], ["Si", 0.8333, 0.3333, 0.4953], ["Si", 0.0, 0.6667, 0.4953], ["Si", 0.0, 0.1667, 0.4953], ["C", 0.1667, 0.6667, 0.4814], ["C", 0.3333, 0.0, 0.4814], ["C", 0.1667, 0.1667, 0.4814], ["C", 0.3333, 0.5, 0.4814], ["C", 0.5, 0.8333, 0.4814], ["C", 0.5, 0.3333, 0.4814], ["C", 0.6667, 0.6667, 0.4814], ["C", 0.8333, 0.0, 0.4814], ["C", 0.6667, 0.1667, 0.4814], ["C", 0.8333, 0.5, 0.4814], ["C", 0.0, 0.8333, 0.4814], ["C", 0.0, 0.3333, 0.4814], ["Si", 0.1667, 0.6667, 0.4396], ["Si", 0.3333, 0.0, 0.4396], ["Si", 0.1667, 0.1667, 0.4396], ["Si", 0.3333, 0.5, 0.4396], ["Si", 0.5, 0.8333, 0.4396], ["Si", 0.5, 0.3333, 0.4396], ["Si", 0.6667, 0.6667, 0.4396], ["Si", 0.8333, 0.0, 0.4396], ["Si", 0.6667, 0.1667, 0.4396], ["Si", 0.8333, 0.5, 0.4396], ["Si", 0.0, 0.8333, 0.4396], ["Si", 0.0, 0.3333, 0.4396], ["C", 1.0, 0.5, 0.4257], ["C", 0.1667, 0.8333, 0.4257], ["C", 0.0, 0.0, 0.4257], ["C", 0.1667, 0.3333, 0.4257], ["C", 0.3333, 0.6667, 0.4257], ["C", 0.3333, 0.1667, 0.4257], ["C", 0.5, 0.5, 0.4257], ["C", 0.6667, 0.8333, 0.4257], ["C", 0.5, 1.0, 0.4257], ["C", 0.6667, 0.3333, 0.4257], ["C", 0.8333, 0.6667, 0.4257], ["C", 0.8333, 0.1667, 0.4257], ["Si", 1.0, 0.5, 0.3838], ["Si", 0.1667, 0.8333, 0.3838], ["Si", 0.0, 0.0, 0.3838], ["Si", 0.1667, 0.3333, 0.3838], ["Si", 0.3333, 0.6667, 0.3838], ["Si", 0.3333, 0.1667, 0.3838], ["Si", 0.5, 0.5, 0.3838], ["Si", 0.6667, 0.8333, 0.3838], ["Si", 0.5, 1.0, 0.3838], ["Si", 0.6667, 0.3333, 0.3838], ["Si", 0.8333, 0.6667, 0.3838], ["Si", 0.8333, 0.1667, 0.3838], ["C", 0.1667, 0.6667, 0.3698], ["C", 0.3333, 0.0, 0.3698], ["C", 0.1667, 0.1667, 0.3698], ["C", 0.3333, 0.5, 0.3698], ["C", 0.5, 0.8333, 0.3698], ["C", 0.5, 0.3333, 0.3698], ["C", 0.6667, 0.6667, 0.3698], ["C", 0.8333, 0.0, 0.3698], ["C", 0.6667, 0.1667, 0.3698], ["C", 0.8333, 0.5, 0.3698], ["C", 0.0, 0.8333, 0.3698], ["C", 0.0, 0.3333, 0.3698], ["H", 0.1667, 0.6667, 0.3461], ["H", 0.3333, 0.0, 0.3461], ["H", 0.1667, 0.1667, 0.3461], ["H", 0.3333, 0.5, 0.3461], ["H", 0.5, 0.8333, 0.3461], ["H", 0.5, 0.3333, 0.3461], ["H", 0.6667, 0.6667, 0.3461], ["H", 0.8333, 0.0, 0.3461], ["H", 0.6667, 0.1667, 0.3461], ["H", 0.8333, 0.5, 0.3461], ["H", 0.0, 0.8333, 0.3461], ["H", 0.0, 0.3333, 0.3461], ["Si", 0.9969, 0.4966, 0.0004], ["Si", 0.1732, 0.8347, 0.0], ["Si", 0.0005, 0.0026, 0.9996], ["Si", 0.1683, 0.3326, 0.9996], ["Si", 0.3286, 0.6606, 0.0003], ["Si", 0.3406, 0.1733, 0.9994], ["Si", 0.5022, 0.5055, 0.0023], ["Si", 0.6676, 0.832, 0.9995], ["Si", 0.4975, 0.9958, 0.999], ["Si", 0.6633, 0.3342, 0.9994], ["Si", 0.8315, 0.6641, 0.9993], ["Si", 0.8386, 0.1638, 0.999], ["C", 0.1653, 0.666, 0.0142], ["C", 0.3361, 0.0032, 0.0133], ["C", 0.1697, 0.1661, 0.0131], ["C", 0.3324, 0.4988, 0.015], ["C", 0.4986, 0.8308, 0.0129], ["C", 0.5014, 0.3365, 0.0149], ["C", 0.6698, 0.6695, 0.0148], ["C", 0.8334, 0.9981, 0.0143], ["C", 0.6678, 0.1651, 0.0108], ["C", 0.831, 0.4976, 0.0138], ["C", 0.0032, 0.8342, 0.0114], ["C", 0.0005, 0.3314, 0.0137], ["Si", 0.1663, 0.6665, 0.0558], ["Si", 0.3337, 0.0006, 0.0555], ["Si", 0.1675, 0.1666, 0.0553], ["Si", 0.3328, 0.4997, 0.0561], ["Si", 0.4997, 0.8326, 0.0552], ["Si", 0.5001, 0.334, 0.0561], ["Si", 0.6674, 0.6674, 0.056], ["Si", 0.8332, 0.9995, 0.0557], ["Si", 0.6671, 0.1663, 0.0547], ["Si", 0.8322, 0.4992, 0.0555], ["Si", 0.0006, 0.8334, 0.0549], ["Si", 0.0, 0.3326, 0.0554], ["C", 0.1667, 0.5, 0.0696], ["C", 0.3333, 0.8333, 0.0696], ["C", 0.1667, 1.0, 0.0696], ["C", 0.3333, 0.3333, 0.0696], ["C", 0.5, 0.6667, 0.0696], ["C", 0.5, 0.1667, 0.0696], ["C", 0.6667, 0.5, 0.0696], ["C", 0.8333, 0.8333, 0.0696], ["C", 0.6667, 1.0, 0.0696], ["C", 0.8333, 0.3333, 0.0696], ["C", 0.0, 0.6667, 0.0696], ["C", 0.0, 0.1667, 0.0696], ["Si", 0.1667, 0.5, 0.1115], ["Si", 0.3333, 0.8333, 0.1115], ["Si", 0.1667, 1.0, 0.1115], ["Si", 0.3333, 0.3333, 0.1115], ["Si", 0.5, 0.6667, 0.1115], ["Si", 0.5, 0.1667, 0.1115], ["Si", 0.6667, 0.5, 0.1115], ["Si", 0.8333, 0.8333, 0.1115], ["Si", 0.6667, 1.0, 0.1115], ["Si", 0.8333, 0.3333, 0.1115], ["Si", 0.0, 0.6667, 0.1115], ["Si", 0.0, 0.1667, 0.1115], ["C", 0.1667, 0.6667, 0.1255], ["C", 0.3333, 0.0, 0.1255], ["C", 0.1667, 0.1667, 0.1255], ["C", 0.3333, 0.5, 0.1255], ["C", 0.5, 0.8333, 0.1255], ["C", 0.5, 0.3333, 0.1255], ["C", 0.6667, 0.6667, 0.1255], ["C", 0.8333, 0.0, 0.1255], ["C", 0.6667, 0.1667, 0.1255], ["C", 0.8333, 0.5, 0.1255], ["C", 0.0, 0.8333, 0.1255], ["C", 0.0, 0.3333, 0.1255], ["Si", 0.1667, 0.6667, 0.1673], ["Si", 0.3333, 0.0, 0.1673], ["Si", 0.1667, 0.1667, 0.1673], ["Si", 0.3333, 0.5, 0.1673], ["Si", 0.5, 0.8333, 0.1673], ["Si", 0.5, 0.3333, 0.1673], ["Si", 0.6667, 0.6667, 0.1673], ["Si", 0.8333, 0.0, 0.1673], ["Si", 0.6667, 0.1667, 0.1673], ["Si", 0.8333, 0.5, 0.1673], ["Si", 0.0, 0.8333, 0.1673], ["Si", 0.0, 0.3333, 0.1673], ["C", 1.0, 0.5, 0.1811], ["C", 0.1667, 0.8333, 0.1811], ["C", 0.0, 0.0, 0.1811], ["C", 0.1667, 0.3333, 0.1811], ["C", 0.3333, 0.6667, 0.1811], ["C", 0.3333, 0.1667, 0.1811], ["C", 0.5, 0.5, 0.1811], ["C", 0.6667, 0.8333, 0.1811], ["C", 0.5, 1.0, 0.1811], ["C", 0.6667, 0.3333, 0.1811], ["C", 0.8333, 0.6667, 0.1811], ["C", 0.8333, 0.1667, 0.1811], ["Si", 1.0, 0.5, 0.223], ["Si", 0.1667, 0.8333, 0.223], ["Si", 0.0, 0.0, 0.223], ["Si", 0.1667, 0.3333, 0.223], ["Si", 0.3333, 0.6667, 0.223], ["Si", 0.3333, 0.1667, 0.223], ["Si", 0.5, 0.5, 0.223], ["Si", 0.6667, 0.8333, 0.223], ["Si", 0.5, 1.0, 0.223], ["Si", 0.6667, 0.3333, 0.223], ["Si", 0.8333, 0.6667, 0.223], ["Si", 0.8333, 0.1667, 0.223], ["C", 0.1667, 0.6667, 0.237], ["C", 0.3333, 0.0, 0.237], ["C", 0.1667, 0.1667, 0.237], ["C", 0.3333, 0.5, 0.237], ["C", 0.5, 0.8333, 0.237], ["C", 0.5, 0.3333, 0.237], ["C", 0.6667, 0.6667, 0.237], ["C", 0.8333, 0.0, 0.237], ["C", 0.6667, 0.1667, 0.237], ["C", 0.8333, 0.5, 0.237], ["C", 0.0, 0.8333, 0.237], ["C", 0.0, 0.3333, 0.237], ["H", 0.1667, 0.6667, 0.2607], ["H", 0.3333, 0.0, 0.2607], ["H", 0.1667, 0.1667, 0.2607], ["H", 0.3333, 0.5, 0.2607], ["H", 0.5, 0.8333, 0.2607], ["H", 0.5, 0.3333, 0.2607], ["H", 0.6667, 0.6667, 0.2607], ["H", 0.8333, 0.0, 0.2607], ["H", 0.6667, 0.1667, 0.2607], ["H", 0.8333, 0.5, 0.2607], ["H", 0.0, 0.8333, 0.2607], ["H", 0.0, 0.3333, 0.2607], ["O", 0.862, 0.2289, 0.7403], ["Sc", 0.3302, 0.4899, 0.9408], ["O", 0.4966, 0.658, 0.9155], ["O", 0.494, 0.4886, 0.6442], ["O", 0.4726, 0.9747, 0.9621], ["Sc", 0.7806, 0.5946, 0.7903], ["O", 0.3342, 0.7752, 0.7494], ["O", 0.9932, 0.0206, 0.9632], ["O", 0.3253, 0.9822, 0.6901], ["Sc", 0.1208, 0.4489, 0.8663], ["O", 0.4104, 0.3411, 0.7628], ["O", 0.2526, 0.43, 0.7027], ["Sc", 0.1643, 0.996, 0.669], ["O", 0.9577, 0.3126, 0.6871], ["B", 0.0027, 0.5705, 0.8325], ["O", 0.0359, 0.7438, 0.7532], ["O", 0.4718, 0.6568, 0.7398], ["B", 0.372, 0.9725, 0.8089], ["B", 0.0942, 0.8832, 0.7646], ["O", 0.7031, 0.1395, 0.6844], ["O", 0.0024, 0.8256, 0.6947], ["O", 0.8334, 0.5173, 0.698], ["Sc", 0.9275, 0.428, 0.7301], ["O", 0.1352, 0.6417, 0.6969], ["B", 0.4329, 0.7569, 0.7328], ["O", 0.9764, 0.6423, 0.9108], ["O", 0.5025, 0.337, 0.695], ["Sc", 0.1212, 0.6322, 0.9371], ["O", 0.3293, 0.5677, 0.8548], ["Sc", 0.8423, 0.6797, 0.7255], ["O", 0.3334, 0.8314, 0.9201], ["O", 0.1061, 0.0513, 0.8505], ["Sc", 0.1556, 0.4919, 0.6714], ["O", 0.7747, 0.7662, 0.9065], ["Sc", 0.6625, 0.504, 0.67], ["O", 0.1312, 0.2299, 0.7546], ["O", 0.5171, 0.0237, 0.8042], ["Sc", 0.5181, 0.1555, 0.6783], ["O", 0.5789, 0.8787, 0.8739], ["O", 0.6266, 0.9328, 0.7706], ["O", 0.3306, 0.6654, 0.6441], ["Sc", 0.6691, 0.5854, 0.9342], ["O", 0.6546, 0.3293, 0.6447], ["B", 0.8358, 0.2124, 0.6711], ["O", 0.8035, 0.9255, 0.8531], ["Sc", 0.6737, 0.868, 0.9213], ["O", 0.495, 0.8479, 0.7086], ["Sc", 0.6828, 0.0574, 0.7287], ["Sc", 0.2017, 0.6342, 0.7856], ["B", 0.3447, 0.8865, 0.9479], ["O", 0.6636, 0.8396, 0.6444], ["O", 0.5029, 0.5224, 0.9663], ["O", 0.6716, 0.8343, 0.9633], ["Sc", 0.9341, 0.9329, 0.8849], ["O", 0.9927, 0.4954, 0.9648], ["O", 0.2366, 0.2672, 0.8207], ["B", 0.991, 0.6715, 0.8824], ["O", 0.89, 0.0452, 0.9186], ["O", 0.0178, 0.7975, 0.8691], ["Sc", 0.1145, 0.8911, 0.8281], ["O", 0.8287, 0.6617, 0.643], ["O", 0.1782, 0.3354, 0.9638], ["O", 0.0715, 0.5035, 0.8214], ["O", 0.496, 0.0011, 0.6428], ["O", 0.3077, 0.6412, 0.9641], ["Sc", 0.3881, 0.7128, 0.8901], ["Sc", 0.3188, 0.3264, 0.6735], ["O", 0.0443, 0.9215, 0.7889], ["Sc", 0.3939, 0.4811, 0.8239], ["O", 0.0108, 0.5088, 0.6422], ["O", 0.6085, 0.8667, 0.82], ["O", 0.5107, 0.3703, 0.9238], ["O", 0.2148, 0.9895, 0.7506], ["O", 0.2686, 0.8261, 0.8122], ["B", 0.9183, 0.0762, 0.9486], ["O", 0.9592, 0.6491, 0.8162], ["B", 0.1446, 0.1915, 0.8445], ["O", 0.0941, 0.2579, 0.8626], ["B", 0.5867, 0.9481, 0.7985], ["O", 0.7597, 0.7227, 0.7626], ["O", 0.373, 0.1967, 0.963], ["Sc", 0.224, 0.8374, 0.7213], ["O", 0.9905, 0.5617, 0.8633], ["Sc", 0.8283, 0.8659, 0.6751], ["O", 0.6348, 0.3345, 0.9632], ["O", 0.7032, 0.6774, 0.6958], ["B", 0.5026, 0.2978, 0.9491], ["Sc", 0.2379, 0.1599, 0.7796], ["O", 0.3504, 0.5706, 0.7902], ["O", 0.1484, 0.8256, 0.6419], ["Sc", 0.0179, 0.183, 0.717], ["Sc", 0.997, 0.6584, 0.6684], ["O", 0.1819, 0.3503, 0.6433], ["O", 0.3315, 0.166, 0.6442], ["O", 0.8184, 0.655, 0.9638], ["O", 0.112, 0.4938, 0.7532], ["Sc", 0.5868, 0.7191, 0.7791], ["O", 0.6021, 0.576, 0.8094], ["O", 0.158, 0.1498, 0.6921], ["O", 0.8505, 0.1776, 0.6428], ["O", 0.8354, 0.9973, 0.707], ["Sc", 0.4919, 0.8383, 0.6644], ["Sc", 0.5583, 0.3264, 0.7381], ["O", 0.7648, 0.4701, 0.7547], ["O", 0.196, 0.533, 0.9068], ["O", 0.856, 0.1473, 0.9627], ["O", 0.9894, 0.9818, 0.6431], ["Sc", 0.2817, 0.4418, 0.748], ["B", 0.666, 0.8928, 0.8505], ["O", 0.2077, 0.8361, 0.9626], ["O", 0.5574, 0.1529, 0.7273], ["O", 0.3198, 0.0644, 0.8118]]}, "definitions": "The barrier for holes is the channel's valence edge less the insulator's, and that for electrons is the insulator's conduction edge less the channel's. By our own rule, the glass's valence edge passes over one filled level for every 20 anions, which in oxides usually puts it 0.2 to 0.7 eV under the highest, and with nitrogen can put it further. Its conduction edge passes over up to as many empty levels that are spread over fewer than ten atoms.", "run_times": ["r²SCAN and HSE06 on the channel's crystal (8 atoms): 8 s on 16 vCPUs (Intel Xeon).", "melt, quench and vibrations of the glass with PET-MAD, 6 runs (115 atoms): 2,569 to 2,787 s each on 4 vCPUs (AMD EPYC).", "r²SCAN relaxation of the glass in the DFT code, 6 runs (115 atoms): 345 to 690 s each on 16 vCPUs (Intel Xeon).", "levels of the glass in the DFT code, once with HSE06 and twice with dielectric-dependent PBE0, 6 runs (115 atoms): 360 to 663 s each on 16 vCPUs (Intel Xeon).", "melt and quench of the insulator on the channel with PET-MAD, 10 runs (280 atoms): 1,149 to 1,436 s each on 16 vCPUs (AMD EPYC).", "r²SCAN relaxation of the stack in the DFT code, 10 runs (376 atoms): 237 to 563 s each on 16 vCPUs (Intel Xeon)."]}